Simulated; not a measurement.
{"material": "amorphous SiO₂/largely crystalline HfO₂ with an oxide layer of 50% La and 50% Zr, at 3.6×10¹⁴ cations/cm²", "family": "thinner and thicker dipole layers between amorphous silica and largely crystalline hafnia", "design": {"dopant": "La", "codopant": "Zr", "share": 50, "cations": 4}, "added_cations_1e14_per_cm2": {"La": 1.81, "Zr": 1.81}, "method": "Learned potentials made this structure. NEP89 quenched the two films, and PET-MAD relaxed them, and then, with every mass set to 25 u, melted the middle of the stack at 5000 K, held it at 3200 K for 4.5 ps, cooled it to 1400 K in 9 ps and then to 100 K, and relaxed it. r²SCAN at 500 eV (PAW, Γ point, dipole correction) then relaxed it for up to 12 steps, towards 0.12 eV/Å. Atoms tagged 0 stayed where the potentials put them, and those tagged 2 moved as one body. The undoped stacks' and crystalline oxides' values were calculated beforehand in the DFT code, with the same PAW files. A threshold shift is the vacuum step of a blank, which is the same stack with a layer of HfO₂, less this stack's. The blank's layer has as many cations as this one. What HSE06 adds to the blank is taken from a blank with eight. No cell was tested for whether bonds still join the silica to the hafnia.", "check_against_measurements": "At this dose the method failed its check. With La, Al and Y, mean shifts from the blank were 0.165 V off, where predicting no shift gives 0.166, though the three came out in the measured order. From the stack with no layer, which wasn't the check's zero, they were 0.05 V off. The measured values were interpolated or scaled from other doses, and the other elements and quantities are unchecked at this one. Measured with La alone, in other stacks: −55 mV for each 10¹⁴/cm² (Suarez-Segovia et al., IEEE Electron Device Letters), and −0.35 V from a cap of unknown dose (Sato et al., VLSI Symposium 2008). No measured shift was compared for Zr.", "limits": "There is no silicon channel, gate metal or fixed charge, and the layer was put at the interface by hand. The potentials have no explicit long-range electrostatics. PET-MAD's energies favour large dipoles more than r²SCAN's do, so it probably exaggerates differences between layers. The slab's free faces can set its gap. The melt's height is fixed by an assumed volume for each oxide, which the added thickness mostly repeats.", "note": "This is one small glass. Its step scatters from glass to glass by 0.6 to 1.2 V, depending on the layer, so only the mean of many is a prediction. A state's shares are as the DFT code divides it among the atoms, and another division would give other shares.", "zero_of_the_shifts": "The blank only adds HfO₂ to HfO₂, which should shift nothing, yet its vacuum step lies 0.21 ± 0.05 V from that of the stack with no layer, for an unknown cause. So the zero of these shifts is unsure by about that much, and those from the blank were mostly more negative than the measured ones.", "threshold_shift_of_all_cells_V": {"mean": -0.257, "standard_error": 0.071, "cells": 127, "mean_from_the_stack_with_no_layer": -0.046}, "r2SCAN": {"vacuum_step_hafnia_less_silica_eV": -0.943, "slab_gap_eV": 4.345, "highest_filled_state_shares": {"O": 0.96, "Si": 0.0, "Hf": 0.04, "Zr": 0.0, "La": 0.0}, "lowest_empty_state_shares": {"O": 0.44, "Si": 0.01, "Hf": 0.47, "Zr": 0.03, "La": 0.05}, "threshold_shift_V": -0.589, "largest_force_left_eV_per_angstrom": 0.244, "dopants": {"La": {"effective_coordination_number": 6.05, "oxygen_bond_angstrom": 2.503, "share_of_its_oxygens_on_Si": 0.21, "share_of_its_oxygens_on_Hf": 0.79}, "Zr": {"effective_coordination_number": 4.87, "oxygen_bond_angstrom": 2.044, "share_of_its_oxygens_on_Si": 0.33, "share_of_its_oxygens_on_Hf": 0.56}}, "Si_O_Si_bridges": 44, "oxygens_on_one_Si": 8, "O_O_bonds": 0}, "structure_from_the_learned_potentials": {"cell_angstrom": [10.5, 10.5, 28.0], "elements": "O O O O O O Si O Si Si Si O O O O O Si Si Si O O O O O O Si Si Si O O O Si O O O O Si O O O O Si O O O O Si Si O O Si Si O O Si O O O O O Si Si Si Si O O O Si O O O Si O O Hf O O Hf Hf Hf O O O Hf O O O O Hf O O O Hf O O Hf O O O O Hf O Hf O O Hf O O O O O O Hf Hf Hf O Hf Hf O O O Hf Hf O Hf O O O Hf O Hf O O O O O O O O Hf Hf O O Hf O Zr La La O Zr O O O O O", "tags": "01000110010010111010110110011101111010000110111101110000110000011010101022221112112112212212212122211122122221112211111112221112121121212122221111111111111", "positions_angstrom": [[2.609, 7.785, 8.255], [7.1, 5.013, 11.233], [5.663, 5.964, 8.472], [4.306, 8.141, 6.307], [8.296, 1.01, 6.144], [6.816, 9.91, 14.751], [7.941, 0.916, 10.953], [8.242, 5.737, 7.467], [5.286, 4.387, 8.406], [9.968, 4.682, 11.842], [10.488, 8.053, 6.421], [6.395, 3.799, 7.397], [3.329, 3.743, 12.208], [2.153, 3.563, 5.687], [5.373, 3.677, 9.848], [1.224, 9.904, 9.312], [2.384, 4.902, 11.611], [8.825, 5.439, 5.981], [1.28, 8.3, 9.03], [3.838, 4.085, 7.744], [4.353, 0.786, 10.165], [2.967, 6.417, 11.883], [0.274, 1.742, 5.977], [7.598, 2.455, 10.568], [9.165, 6.844, 17.548], [6.728, 1.001, 6.474], [0.624, 3.317, 6.221], [3.417, 0.251, 11.432], [7.743, 7.013, 9.743], [9.557, 0.549, 10.742], [6.477, 1.127, 8.102], [5.62, 0.292, 9.246], [1.348, 8.429, 12.988], [6.876, 10.422, 10.239], [8.034, 1.52, 15.046], [6.797, 8.0, 7.491], [0.816, 3.621, 9.396], [1.538, 8.068, 5.903], [9.853, 0.628, 8.171], [2.889, 5.972, 6.232], [6.051, 10.086, 6.05], [2.288, 7.931, 11.742], [1.023, 2.034, 9.638], [4.785, 4.361, 5.327], [1.836, 0.618, 11.661], [2.044, 4.507, 10.039], [4.325, 2.7, 12.963], [0.212, 0.649, 9.524], [9.567, 6.902, 5.683], [10.028, 4.071, 10.322], [7.96, 0.238, 13.983], [7.766, 6.494, 11.278], [9.976, 4.324, 5.651], [4.895, 9.647, 8.372], [7.15, 6.618, 8.284], [6.222, 2.207, 5.49], [7.658, 0.813, 12.533], [1.254, 7.657, 10.496], [7.487, 4.775, 5.218], [0.604, 3.731, 7.775], [3.409, 4.463, 6.21], [5.507, 8.925, 7.053], [6.265, 3.812, 5.776], [6.484, 3.554, 11.032], [3.394, 9.101, 11.366], [0.049, 7.833, 8.073], [9.141, 3.894, 12.984], [2.859, 7.511, 6.672], [9.328, 6.191, 11.784], [9.984, 9.557, 6.072], [9.3, 9.823, 13.83], [9.77, 0.587, 6.564], [8.924, 3.531, 20.768], [1.931, 8.782, 20.775], [7.175, 10.196, 21.253], [3.675, 1.136, 22.782], [8.512, 1.673, 17.71], [4.357, 3.061, 16.483], [1.898, 3.432, 18.648], [5.426, 2.283, 22.356], [3.875, 7.466, 18.883], [0.076, 1.924, 14.294], [3.68, 8.827, 22.733], [9.168, 3.239, 14.865], [6.731, 7.116, 15.439], [1.928, 6.06, 20.965], [7.177, 6.387, 22.778], [2.168, 4.648, 16.872], [7.176, 4.946, 21.252], [1.927, 3.532, 20.771], [3.642, 9.976, 19.158], [5.43, 3.529, 20.769], [3.676, 10.195, 21.257], [1.561, 6.858, 17.981], [8.926, 8.78, 20.772], [7.183, 5.826, 17.085], [0.178, 6.386, 22.78], [5.425, 0.808, 20.968], [7.177, 1.137, 22.778], [6.805, 7.444, 18.304], [0.258, 5.73, 16.914], [1.567, 10.362, 14.764], [8.926, 2.284, 22.353], [3.678, 3.578, 22.727], [3.505, 4.652, 19.136], [1.929, 7.531, 22.357], [1.927, 0.81, 20.967], [0.176, 1.138, 22.78], [3.678, 6.385, 22.778], [3.766, 7.395, 16.1], [0.579, 6.898, 15.308], [8.438, 5.119, 15.531], [0.177, 10.197, 21.256], [3.677, 4.946, 21.252], [8.765, 8.602, 18.525], [1.87, 9.356, 16.89], [7.159, 0.488, 16.864], [3.52, 5.991, 17.586], [7.664, 4.572, 18.582], [5.459, 9.656, 16.886], [5.833, 1.948, 16.902], [5.427, 7.532, 22.354], [1.927, 2.283, 22.355], [0.176, 8.828, 22.731], [5.336, 8.851, 18.726], [10.136, 3.637, 16.658], [7.156, 9.984, 18.985], [8.926, 0.807, 20.965], [2.075, 8.659, 18.714], [5.425, 8.78, 20.769], [5.324, 8.503, 15.241], [8.814, 9.644, 16.855], [5.427, 6.058, 20.963], [0.214, 4.711, 18.999], [7.174, 8.829, 22.728], [0.422, 2.05, 18.828], [7.177, 3.58, 22.73], [3.844, 8.833, 14.048], [0.174, 3.579, 22.727], [0.176, 4.947, 21.253], [8.927, 7.532, 22.356], [8.928, 6.059, 20.966], [0.136, 9.505, 18.999], [9.194, 3.242, 18.651], [4.08, 1.117, 12.663], [2.149, 8.397, 15.04], [8.766, 7.304, 14.216], [0.44, 0.709, 16.885], [4.225, 2.928, 14.551], [0.591, 0.293, 13.209], [5.809, 3.077, 12.411], [0.973, 4.834, 12.413], [7.278, 7.447, 12.453], [2.829, 2.156, 17.398], [5.207, 4.951, 16.88]]}, "structure_after_r2SCAN": {"cell_angstrom": [10.5, 10.5, 28.0], "elements": "O O O O O O Si O Si Si Si O O O O O Si Si Si O O O O O O Si Si Si O O O Si O O O O Si O O O O Si O O O O Si Si O O Si Si O O Si O O O O O Si Si Si Si O O O Si O O O Si O O Hf O O Hf Hf Hf O O O Hf O O O O Hf O O O Hf O O Hf O O O O Hf O Hf O O Hf O O O O O O Hf Hf Hf O Hf Hf O O O Hf Hf O Hf O O O Hf O Hf O O O O O O O O Hf Hf O O Hf O Zr La La O Zr O O O O O", "tags": "01000110010010111010110110011101111010000110111101110000110000011010101022221112112112212212212122211122122221112211111112221112121121212122221111111111111", "positions_angstrom": [[2.609, 7.785, 8.255], [7.099, 4.852, 11.348], [5.663, 5.964, 8.472], [4.306, 8.141, 6.307], [8.296, 1.01, 6.144], [7.501, 9.346, 14.533], [8.047, 0.803, 10.873], [8.242, 5.737, 7.467], [5.286, 4.387, 8.406], [10.037, 4.585, 11.786], [10.488, 8.053, 6.421], [6.395, 3.799, 7.397], [3.339, 3.532, 12.33], [2.153, 3.563, 5.687], [5.405, 3.641, 9.823], [1.254, 9.867, 9.179], [2.51, 4.704, 11.58], [8.825, 5.439, 5.981], [1.288, 8.271, 9.018], [3.838, 4.085, 7.744], [4.584, 0.75, 10.22], [3.239, 6.177, 11.66], [0.274, 1.742, 5.977], [7.643, 2.334, 10.508], [9.959, 6.154, 17.424], [6.728, 1.001, 6.474], [0.624, 3.317, 6.221], [3.635, 0.023, 11.335], [7.665, 6.886, 9.846], [9.649, 0.482, 10.683], [6.477, 1.127, 8.102], [5.748, 0.214, 9.226], [1.841, 8.12, 12.912], [7.056, 10.264, 10.098], [8.764, 0.965, 14.831], [6.797, 8.0, 7.491], [0.883, 3.557, 9.368], [1.538, 8.068, 5.903], [9.853, 0.628, 8.171], [2.889, 5.972, 6.232], [6.051, 10.086, 6.05], [2.61, 7.698, 11.552], [1.083, 1.978, 9.611], [4.785, 4.361, 5.327], [2.035, 0.265, 11.372], [2.176, 4.314, 10.021], [4.395, 2.44, 12.966], [0.27, 0.604, 9.48], [9.567, 6.902, 5.683], [10.099, 4.101, 10.229], [8.422, -0.164, 13.672], [7.679, 6.363, 11.421], [9.976, 4.324, 5.651], [4.895, 9.647, 8.372], [7.15, 6.618, 8.284], [6.222, 2.207, 5.49], [7.729, 0.571, 12.438], [1.377, 7.599, 10.47], [7.487, 4.775, 5.218], [0.604, 3.731, 7.775], [3.409, 4.463, 6.21], [5.507, 8.925, 7.053], [6.265, 3.812, 5.776], [6.51, 3.408, 10.992], [3.721, 8.872, 11.19], [0.049, 7.833, 8.073], [9.364, 3.554, 12.822], [2.859, 7.511, 6.672], [9.271, 6.057, 11.893], [9.984, 9.557, 6.072], [9.736, 9.488, 13.242], [9.77, 0.587, 6.564], [9.696, 2.769, 20.451], [2.704, 8.02, 20.458], [7.947, 9.434, 20.936], [4.447, 0.374, 22.465], [9.214, 0.852, 17.505], [5.072, 2.37, 16.417], [2.595, 2.781, 18.358], [6.198, 1.521, 22.039], [4.664, 6.709, 18.394], [0.746, 1.696, 13.772], [4.452, 8.065, 22.416], [9.821, 2.71, 14.598], [7.595, 6.496, 15.343], [2.7, 5.298, 20.648], [7.95, 5.625, 22.46], [2.806, 3.948, 16.533], [7.948, 4.184, 20.935], [2.699, 2.77, 20.454], [4.442, 9.213, 18.869], [6.202, 2.767, 20.452], [4.448, 9.433, 20.94], [2.319, 6.172, 17.593], [9.698, 8.018, 20.454], [7.952, 5.183, 16.913], [0.95, 5.625, 22.462], [6.197, 0.047, 20.65], [7.949, 0.375, 22.461], [7.635, 6.704, 18.191], [0.927, 4.994, 16.602], [1.836, 9.802, 14.735], [9.698, 1.522, 22.036], [4.45, 2.816, 22.41], [4.272, 3.903, 18.7], [2.701, 6.769, 22.04], [2.699, 0.048, 20.65], [0.948, 0.376, 22.463], [4.45, 5.623, 22.461], [4.509, 6.558, 15.463], [1.237, 6.411, 15.127], [9.489, 4.646, 15.445], [0.949, 9.435, 20.939], [4.449, 4.184, 20.934], [9.509, 7.882, 18.265], [2.84, 8.76, 16.67], [7.852, -0.317, 16.584], [4.232, 5.3, 17.069], [8.374, 3.833, 18.371], [6.259, 8.7, 16.487], [6.491, 1.113, 16.532], [6.2, 6.77, 22.036], [2.699, 1.521, 22.038], [0.948, 8.066, 22.414], [6.097, 8.111, 18.368], [10.818, 2.808, 16.426], [7.889, 9.269, 18.64], [9.699, 0.045, 20.648], [2.868, 7.894, 18.412], [6.197, 8.019, 20.451], [6.097, 7.726, 14.599], [9.539, 8.808, 16.469], [6.2, 5.296, 20.646], [0.918, 4.031, 18.676], [7.946, 8.067, 22.411], [1.119, 1.39, 18.701], [7.949, 2.818, 22.412], [4.466, 8.549, 13.883], [0.946, 2.817, 22.409], [0.948, 4.185, 20.936], [9.699, 6.77, 22.039], [9.7, 5.297, 20.648], [0.91, 8.784, 18.686], [9.892, 2.483, 18.36], [4.049, 0.862, 12.69], [2.86, 7.92, 14.835], [9.596, 7.085, 14.366], [1.149, 0.006, 16.852], [4.562, 2.569, 14.55], [1.085, -0.122, 13.069], [5.818, 2.788, 12.293], [1.058, 4.862, 12.311], [7.122, 7.244, 12.65], [3.505, 1.432, 17.21], [6.026, 4.269, 16.613]]}, "run_times": ["melt and quench of 2 cells with the learned potential PET-MAD, 64 runs (155 atoms): 3,767 to 5,596 s each on 4 vCPUs (AMD EPYC, Intel Xeon).", "r²SCAN relaxation, 128 runs (155 atoms): 109 to 782 s each on 16 vCPUs (AMD EPYC, Intel Xeon).", "HSE06 single point, 3 runs (155 atoms): 532 to 714 s each on 16 vCPUs (AMD EPYC, Intel Xeon)."]}